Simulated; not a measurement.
{"step": "MoO2F2* → MoO2F* + F*", "covered_by": "O*, 12 in the cell, or 10.7 a nm²", "face": "Mo(110)", "about": "Part of a network of reactions for the thermal atomic layer deposition of Mo on itself. The slab was cut from the crystal at rev-vdW-DF2's lattice (a = 3.149 Å), and is 6.7 Å thick, with its lowest 50% of atoms held. In rev-vdW-DF2's tests of this slab with Cl, CO and an adatom, a finer k-mesh than the energies' moved an energy of adsorption by up to 0.03 eV (1.5%), a wider cell (where the site was the same) by 0.02 eV (0.8%), and more held layers by 0.02 eV (0.9%), where the percentages are of those energies' mean size. ", "method": "Plane-wave PAW DFT in our DFT code. rev-vdW-DF2 made the structures and vibrations, from starts that learned potentials proposed, and r²SCAN+rVV10, optB88-vdW and RPBE are single points on those structures. optB88-vdW is close kin to rev-vdW-DF2, so their agreement shows little. RPBE has no dispersion, so it binds large fragments too weakly, to the slab and to each other. A star marks what is adsorbed. Energies are electronic, with no zero-point energy unless they say so. PET-MAD ran with D3 dispersion. The slab is Mo64, with its lowest 32 atoms held, in a cell of 1.12 nm² by 22.5 Å, with a dipole correction. Its k-mesh is 2×2 shifted for structures and 3×3 for energies, which are extrapolated from a Gaussian smearing of 0.2 eV. Each energy had a search for lower electronic states. rev-vdW-DF2's also tested for a magnet, and the other methods have spin only where it found one. In a bond or a structure the slab's atoms are marked (s) and the layer's (l), and z is from the slab's highest atom under the layer alone. Atoms count as bonded within 1.22 times the sum of their covalent radii plus 0.1 Å, and hollows of different stacking aren't told apart. Wavenumbers are with the slab held still, so by the reduced mass the stretch of a bond to one of its atoms is too low, by up to about half where that atom is much the lighter. The layer is held still too, so the stretch of a heavy atom's bond to one of its light atoms can be several times too low. The layer's copies are spectators, and whatever the equation names is added to them. Every structure has that same count, which stay whole on the slab but are arranged anew, and its energy is taken against the layer alone, as its own search arranged it, which needn't be the lowest way. What is added can squeeze the spectators into the rest of a small cell, which can cost more than on a wide face at this coverage. Only a metal atom that is added, bare or in a complex, may bond to spectators, and not if one of its ligands is their like. Any other bond to one counts as another species, and so as another step. Whether such a layer would form, or last at a process's temperature, isn't tested here. Each reactant and product is at its lowest found, in a cell of its own with the whole layer. But MoO2F2* was sought by landing the free molecule, so a lower form may lie behind a barrier. A path may pass through such a form, and the values still count from the given one.", "the_layer_alone_in_rev-vdW-DF2": {"copies_by_their_bonds": {"O to 3 Mo": 11, "O to 4 Mo": 1}}, "search": "The learned potential PET-MAD began 18 scans and 40 guesses with the bonds half made, tried tops in 64 further arrangements of the spectators, and refined the lowest. Another search began from a low pose of MoO2F2* that DFT had relaxed. DFT tried only the lowest few paths, and a lower one may exist. Moves between sites, of the spectators too, are taken to be faster than the step.", "known_errors": ["Against 15 barriers of small molecules on Ru, Rh, Ir and NiAl, derived from measurements (three are those of functionals that match molecular beams, one of them RPBE), the mean absolute error was 0.41 eV (46% of the mean size) in rev-vdW-DF2, 0.50 (55%) in r²SCAN+rVV10, 0.35 (39%) in optB88-vdW and 0.16 (18%) in RPBE. On average rev-vdW-DF2 put the 7 from the gas 0.56 eV (77%) too low, the 5 splittings on the surface 0.29 eV (31%) too low and the 3 recombinations 0.28 eV (22%) too high. In rev-vdW-DF2, 29 differences between them of over 0.2 eV (0.87 on average) were 58% off, and 86% had the right sign. So rev-vdW-DF2 missed our pass mark (0.2 eV and 25%, with differences under 50% off and 85% right in sign). RPBE met it. Trends between faces are barely tested. No measured case had a halogen, a precursor or a large ligand, or was on Mo or a silicide.", "In all 26 whole reactions that were checked against tabulated enthalpies (of metal halides, carbonyls and RuO₄), all four methods put the way from the gaseous precursor to the film too far uphill, by a mean 1.6 to 1.9 eV a molecule (47% to 57% of the mean size). Their spread doesn't show this error, and how it's shared among the steps is unknown.", "That check is of clean faces. Among spectators only two values were checked, water's binding among O on Ru and CO's barrier to burning among O on Rh (with 0.44 of a layer, against the measured 0.5), and the mean absolute error was 0.18 eV (20% of the mean size) in rev-vdW-DF2, 0.33 (37%) in r²SCAN+rVV10, 0.18 (21%) in optB88-vdW and 0.27 (30%) in RPBE. These are too few for a pass.", "A lower arrangement may exist. A fragment that is no step's reactant has seldom had such a start.", "Of 161 random states and tops on covered faces, a search twice as long from another seed found one lower by over 0.1 eV for 29 (18%), by 1.12 eV at most, and only a higher one for 25. It found one for 1 of the 2 that had none.", "In 14 random cases with no spin in the narrower cells, VASP's r²SCAN+rVV10 gave the saddles' heights over their two ends within 0.008 eV of this program's on average (1.0% of their mean size), and 0.04 eV at worst."], "outcome": "The top is a saddle that was converged on DFT's forces, with a negative curvature along its mode. DFT relaxations from its two sides gave the structures before and after it. Those could stop at 0.05 eV/Å, so either may be a shelf and no true minimum.", "top_above_the_reactants_eV": {"covered": {"rev-vdW-DF2": 0.21, "r²SCAN+rVV10": 0.13, "optB88-vdW": 0.22, "RPBE": 0.35, "range": "0.22 eV, 97% of their mean size (0.09 eV without RPBE)"}, "clean": {"rev-vdW-DF2": 0.45, "r²SCAN+rVV10": 0.43, "optB88-vdW": 0.42, "RPBE": 0.48}}, "top_above_the_free_molecule_eV": {"covered": {"r²SCAN+rVV10": -2.82, "optB88-vdW": -2.27, "RPBE": -0.43, "signs": "agree"}, "clean": {"rev-vdW-DF2": -3.6, "r²SCAN+rVV10": -4.11, "optB88-vdW": -3.66, "RPBE": -2.03}}, "top_above_the_products_eV": {"covered": {"rev-vdW-DF2": 0.56, "r²SCAN+rVV10": 0.64, "optB88-vdW": 0.54, "RPBE": 0.63, "range": "0.10 eV, 17% of their mean size (0.10 eV without RPBE)"}, "clean": {"rev-vdW-DF2": 0.72, "r²SCAN+rVV10": 0.79, "optB88-vdW": 0.69, "RPBE": 0.64}}, "reaction_energy_eV": {"covered": {"rev-vdW-DF2": -0.35, "r²SCAN+rVV10": -0.5, "optB88-vdW": -0.32, "RPBE": -0.28, "range": "0.22 eV, 61% of their mean size (0.18 eV without RPBE)", "signs": "agree"}, "clean": {"rev-vdW-DF2": -0.27, "r²SCAN+rVV10": -0.36, "optB88-vdW": -0.27, "RPBE": -0.16}}, "rise_of_the_top_from_the_clean_face_eV": {"r²SCAN+rVV10": 1.29, "optB88-vdW": 1.4, "RPBE": 1.59, "signs": "agree"}, "entrance": "PET-MAD pressed the molecule through the layer onto the slab and lifted it off in several ways, and DFT relaxed only the highest point of the lowest one or two, with the height of its centre held and springs that keep its bonds from stretching far, which can raise it. A point whose layer then moved by over 0.8 Å is passed over, so the easiest way in may be lower. It lay 2.9 Å from the slab, and at -0.09 eV against the free molecule in rev-vdW-DF2. So no clear barrier over the gas was seen, but the potential may hide one further in.", "rates": {"about": "By transition-state theory, at kT/h over the highest in free energy of the top and the two sides, with no tunnelling, diffusion or count of equivalent paths. Where two fragments meet, a constant is per site, and is to be multiplied by both coverages. The adsorbate's atoms vibrate harmonically on a rigid slab, with imaginary modes and those under 50 cm⁻¹ raised to that, which understates the entropy of what is loosely bound. They leave out the layer's own vibrations and the entropy of its arrangements.", "°C": [200, 300, 400], "forward": {"rev-vdW-DF2_zero_point_change_to_the_top_eV": -0.01, "rev-vdW-DF2_prefactor_over_the_top_at_300_°C_per_s": "2.2e+12", "log10_rate_constant_per_s": {"rev-vdW-DF2": [10.2, 10.6, 10.9], "r²SCAN+rVV10": [11.0, 11.3, 11.5], "optB88-vdW": [10.1, 10.5, 10.8], "RPBE": [8.8, 9.4, 9.8], "range": [2.2, 1.9, 1.7], "range_without_RPBE": [0.9, 0.8, 0.7]}}, "backward": {"rev-vdW-DF2_zero_point_change_to_the_top_eV": 0.01, "rev-vdW-DF2_prefactor_over_the_top_at_300_°C_per_s": "2.0e+12", "log10_rate_constant_per_s": {"rev-vdW-DF2": [6.3, 7.3, 8.1], "r²SCAN+rVV10": [5.5, 6.7, 7.5], "optB88-vdW": [6.5, 7.5, 8.2], "RPBE": [5.6, 6.8, 7.6], "range": [1.0, 0.8, 0.7], "range_without_RPBE": [1.0, 0.8, 0.7]}}, "from_the_gas": {"about": "Of an ideal gas that is trapped at every collision, and then either leaves or takes this step, on 15 sites a nm². It assumes a free way to where the path begins, which may be a ready hole in the layer, so the real chance may be orders of magnitude lower.", "collisions_per_site_and_s_at_10_Pa": [6300.0, 5700.0, 5300.0], "log10_chance_per_collision_if_the_way_in_is_free": {"rev-vdW-DF2": [0.0, 0.0, 0.0], "r²SCAN+rVV10": [0.0, 0.0, 0.0], "optB88-vdW": [0.0, 0.0, 0.0], "RPBE": [-1.7, -2.7], "range_without_RPBE": [0.0, 0.0, 0.0]}}}, "in_rev-vdW-DF2": {"apart": {"MoO2F2*": "Mo to 4 Mo; O to 2 Mo; O to 3 Mo", "MoO2F*": "Mo to 4 Mo; O to 3 Mo; O to 2 Mo", "F*": "F to 3 Mo"}, "along_the_path": {"before": {"eV_against_the_top_on_the_structures_mesh": -0.25, "parting_Mo1–F2_Å": 1.86, "bonded": "Mo to 4 Mo; O to 2 Mo; O to 3 Mo"}, "top": {"eV_against_the_top_on_the_structures_mesh": 0.0, "parting_Mo1–F2_Å": 2.0, "bonded": "Mo to 4 Mo; F to 1 Mo; O to 2 Mo; O to 3 Mo"}, "after": {"eV_against_the_top_on_the_structures_mesh": -0.41, "parting_Mo1–F2_Å": 3.29, "bonded": "Mo to 4 Mo; F to 3 Mo; O to 2 Mo; O to 3 Mo"}}, "at_the_top": {"bonds_to_the_slab_Å": {"Mo1–Mo(s)": [2.62, 2.75, 2.81, 3.08], "F2–Mo(s)": [2.54], "O4–Mo(s)": [2.12, 2.15], "O5–Mo(s)": [2.05, 2.1, 2.17]}, "own_bonds_Å": {"Mo1–F2": 2.0, "Mo1–F3": 1.84, "Mo1–O4": 1.91, "Mo1–O5": 2.13}, "bader_charge_e": -1.61, "bader_charges_e": {"Mo1": 1.66, "F2": -0.65, "F3": -0.56, "O4": -1.0, "O5": -1.06}, "work_function_eV": {"the_layer_alone": 5.94, "with_it": 6.34}, "wavenumbers_cm-1": "103i 83 105 144 161 207 234 332 373 420 451 490 510 577 678", "to_the_nearest_spectators_Å": ["O5–O(l) 2.76", "O5–O(l) 2.85", "Mo1–O(l) 3.14"], "structure_Å": "Mo1 0.00 0.00 1.93; F2 0.66 1.88 2.12; F3 -1.23 0.16 3.29; O4 0.30 -1.84 1.53; O5 1.97 0.10 1.11; Mo(s) -1.03 -1.65 -0.11; Mo(s) -1.83 0.91 0.08; Mo(s) 1.66 -1.58 -0.12; Mo(s) 0.85 1.10 -0.29; Mo(s) 3.51 1.07 -0.07; O(l) 2.99 -2.47 1.09; O(l) 4.81 0.11 1.09; O(l) -1.52 2.62 1.11"}}, "doubts": ["Some of these results are doubtful; see the notes after them."], "notes_on_the_results": {"doubts": ["On PET-MAD 37 of 112 starts of MoO2F2* on the clean face broke up, so it may split as it lands. Its state is only the lowest that stayed whole."]}, "run_times": ["a search for a fragment's layers with the learned potential PET-MAD (89 atoms): 1,288 s on 16 vCPUs (AMD EPYC).", "anneals by molecular dynamics, and relaxations with a learned potential, and not DFT (76 atoms): 125 s on one shared H100.", "relaxations with a learned potential, and not DFT (76 atoms): 2 s on one shared H100.", "rev-vdW-DF2 relaxation of a slab in our DFT code, 5 runs (76 atoms): 40 to 112 s each on 16 vCPUs (AMD EPYC).", "rev-vdW-DF2 single point on a slab in our DFT code, with a search for lower electronic states, 3 runs (76 to 81 atoms): 17 to 1,276 s each on 16 vCPUs (AMD EPYC, Intel Xeon).", "a search for a fragment's poses with the learned potential PET-MAD (69 atoms): 888 s on 16 vCPUs (AMD EPYC).", "a search for a step's saddles with the learned potential PET-MAD, 3 runs (69 to 81 atoms): 640 to 3,414 s each on 16 vCPUs (AMD EPYC, Intel Xeon).", "a search for a fragment's poses among spectators with the learned potential PET-MAD (81 atoms): 462 s on 16 vCPUs (Intel Xeon).", "rev-vdW-DF2 search for a saddle and its ends in our DFT code, with the learned potential PET-MAD choosing the steps, 2 runs (81 atoms): 901 to 1,205 s each on 16 vCPUs (AMD EPYC, Intel Xeon).", "r²SCAN+rVV10 single point on a slab in our DFT code, with a search for lower electronic states, 2 runs (76 to 81 atoms): 117 to 178 s each on 16 vCPUs (AMD EPYC).", "optB88-vdW single point on a slab in our DFT code, with a search for lower electronic states, 2 runs (76 to 81 atoms): 35 to 54 s each on 16 vCPUs (AMD EPYC).", "RPBE single point on a slab in our DFT code, with a search for lower electronic states, 2 runs (76 to 81 atoms): 31 to 96 s each on 16 vCPUs (AMD EPYC, Intel Xeon).", "rev-vdW-DF2 force constants of an adsorbate by finite differences in our DFT code (81 atoms): 381 s on 16 vCPUs (AMD EPYC)."]}